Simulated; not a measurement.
{"formula": "EuCdGeSe4", "space_group": "Ama2", "property": "formation and cohesive energy", "units": {"formation energy": "eV per atom", "cohesive energy": "eV per atom"}, "notes": ["These energies are for 0 K, without zero-point motion, and without spin–orbit coupling unless their method names it.", "The starting structure is a measured one from the Crystallography Open Database, with 14 atoms in the primitive cell.", "Each ground state has the lowest of a few collinear magnetic orders, which needn't be the real crystal's.", "A method without structure_from relaxed the crystal itself. Its time sums all of its runs on this crystal, with any search of magnetic orders. A method with structure_from starts from that ground state, whose runs its time leaves out, and so does one with relaxed_again_from, which then relaxes the crystal by its own method. Runs on elements and free atoms, which many crystals share, are mostly left out too. Machines differ, so like runs' times can differ severalfold. K-points are counted before symmetry."], "notes_on_several_methods": [{"methods": ["LDA", "AM05", "PBEsol in VASP 6.6.1", "rVV10", "vdW-DF-cx", "vdW-DF2"], "note": "The ground state's runs didn't search the filling of the open d or f shell, so a state of lower energy, perhaps with a gap, may have been missed."}], "calculated": {"the local density approximation": [{"method": "LDA", "program": "our DFT code", "notes": ["Its PAW files were made for PBE, and in tests two programs' LDA formation energies typically differed by 0.01 eV per atom, and by 0.02 in oxides."], "values": {"formation energy": -0.863}, "magnetic_order": "antiferromagnetic", "vCPU_hours": 2.2, "longest_run": "Our DFT code, LDA single point with band energies (14 atoms, 256 k-points, bands at 25 k-points, spin-polarised): 83 s on 16 vCPUs (Intel Xeon)"}], "GGAs": [{"method": "AM05", "program": "VASP 6.6.1", "values": {"formation energy": -0.866}, "magnetic_order": "antiferromagnetic"}, {"method": "BLYP", "program": "our DFT code", "values": {"formation energy": -0.884}, "magnetic_order": "antiferromagnetic", "vCPU_hours": 2.5, "longest_run": "Our DFT code, BLYP single point with band energies (14 atoms, 108 k-points, bands at 79 k-points, spin-polarised): 1.8 min on 16 vCPUs (Intel Xeon)"}, {"method": "PBE", "program": "VASP 6.6.1", "values": {"formation energy": -0.877}, "magnetic_order": "antiferromagnetic"}, {"method": "PBE", "program": "our DFT code", "values": {"formation energy": -0.881}, "magnetic_order": "antiferromagnetic", "vCPU_hours": 1.8, "longest_run": "Our DFT code, PBE single point (14 atoms, 128 k-points, spin-polarised, light settings): 58 s on 4 vCPUs (AMD EPYC)"}, {"method": "PBEsol", "program": "our DFT code", "values": {"formation energy": -0.871}, "magnetic_order": "antiferromagnetic", "vCPU_hours": 2.7, "longest_run": "Our DFT code, PBEsol single point (14 atoms, 144 k-points, spin-polarised, light settings): 96 s on 4 vCPUs (Intel Xeon)"}, {"method": "PBEsol", "program": "VASP 6.6.1", "values": {"formation energy": -0.864}, "magnetic_order": "antiferromagnetic"}, {"method": "revPBE", "program": "our DFT code", "values": {"formation energy": -0.847}, "magnetic_order": "antiferromagnetic", "vCPU_hours": 3.3, "longest_run": "Our DFT code, revPBE single point (14 atoms, 128 k-points, spin-polarised, light settings): 1.9 min on 4 vCPUs (Intel Xeon)"}, {"method": "RPBE", "program": "our DFT code", "values": {"formation energy": -0.839}, "magnetic_order": "antiferromagnetic", "vCPU_hours": 2.4, "longest_run": "Our DFT code, RPBE single point with band energies (14 atoms, 108 k-points, bands at 101 k-points, spin-polarised): 65 s on 16 vCPUs (AMD EPYC)"}], "GGAs with dispersion forces": [{"method": "BEEF-vdW", "program": "VASP 6.6.1", "values": {"formation energy": -0.89}, "magnetic_order": "antiferromagnetic"}, {"method": "optB86b-vdW", "program": "VASP 6.6.1", "values": {"formation energy": -0.878}, "magnetic_order": "antiferromagnetic"}, {"method": "optB88-vdW", "program": "VASP 6.6.1", "values": {"formation energy": -0.894}, "magnetic_order": "antiferromagnetic"}, {"method": "PBE+D3", "program": "our DFT code", "values": {"formation energy": -0.879}, "magnetic_order": "antiferromagnetic", "vCPU_hours": 3.4, "longest_run": "Our DFT code, PBE+D3 single point with band energies (14 atoms, 108 k-points, bands at 148 k-points, spin-polarised): 1.8 min on 16 vCPUs (Intel Xeon)"}, {"method": "rev-vdW-DF2", "program": "VASP 6.6.1", "values": {"formation energy": -0.873}, "magnetic_order": "antiferromagnetic"}, {"method": "revPBE+D3", "program": "our DFT code", "values": {"formation energy": -0.878}, "magnetic_order": "antiferromagnetic", "vCPU_hours": 1.9, "longest_run": "Our DFT code, revPBE+D3 single point (28 atoms, 72 k-points, spin-polarised, light settings): 76 s on 16 vCPUs (Intel Xeon)"}, {"method": "rVV10", "program": "VASP 6.6.1", "values": {"formation energy": -0.848}, "magnetic_order": "antiferromagnetic"}, {"method": "vdW-DF-cx", "program": "VASP 6.6.1", "values": {"formation energy": -0.871}, "magnetic_order": "antiferromagnetic"}, {"method": "vdW-DF2", "program": "VASP 6.6.1", "values": {"formation energy": -0.871}, "magnetic_order": "antiferromagnetic"}, {"method": "vdW-DF3-opt2", "program": "VASP 6.6.1", "values": {"formation energy": -0.868}, "magnetic_order": "antiferromagnetic"}], "meta-GGAs": [{"method": "LAK", "program": "VASP 6.6.1", "values": {"formation energy": -1.0}, "magnetic_order": "antiferromagnetic, undecided"}, {"method": "r²SCAN", "program": "our DFT code", "values": {"formation energy": -1.036, "cohesive energy": 3.5}, "magnetic_order": "antiferromagnetic", "vCPU_hours": 2.5, "longest_run": "Our DFT code, r²SCAN single point with band energies (28 atoms, 48 k-points, bands at 71 k-points, spin-polarised): 1.9 min on 16 vCPUs (AMD EPYC)"}, {"method": "r²SCAN", "program": "VASP 6.6.1", "values": {"formation energy": -1.033, "cohesive energy": 3.5}, "magnetic_order": "antiferromagnetic"}, {"method": "r²SCAN+D3", "program": "our DFT code", "values": {"formation energy": -1.039}, "magnetic_order": "antiferromagnetic", "vCPU_hours": 4.6, "longest_run": "Our DFT code, r²SCAN+D3 single point with band energies (28 atoms, 128 k-points, bands at 71 k-points, spin-polarised): 5.6 min on 16 vCPUs (Intel Xeon)"}, {"method": "r²SCAN+D4", "program": "our DFT code", "values": {"formation energy": -1.036}, "magnetic_order": "antiferromagnetic", "vCPU_hours": 4.3, "longest_run": "Our DFT code, r²SCAN+D4 single point with band energies (28 atoms, 128 k-points, bands at 71 k-points, spin-polarised): 4.1 min on 16 vCPUs (AMD EPYC)"}, {"method": "r²SCAN+rVV10", "program": "our DFT code", "values": {"formation energy": -1.032, "cohesive energy": 3.69}, "magnetic_order": "antiferromagnetic", "vCPU_hours": 4.2, "longest_run": "Our DFT code, r²SCAN+rVV10 single point with band energies (28 atoms, 128 k-points, bands at 71 k-points, spin-polarised): 3.6 min on 16 vCPUs (Intel Xeon)"}], "hybrid functionals": [{"method": "B3LYP", "program": "our DFT code", "values": {"formation energy": -1.021}, "magnetic_order": "antiferromagnetic, undecided", "vCPU_hours": 19, "longest_run": "Our DFT code, B3LYP single point (28 atoms, 2×2×2 k-mesh, spin-polarised): 9.4 min on 32 vCPUs (AMD EPYC)", "notes_on_the_results": {"notes": ["Its formation energy is from distorted bcc Eu (space group Cmme, antiferromagnetic in the lowest state that our search found in B3LYP), hcp Cd (space group P6_3/mmc), Ge (space group Fd-3m) and trigonal Se (space group P3_121)."]}}, {"method": "HSE06", "program": "our DFT code", "values": {"formation energy": -1.016}, "magnetic_order": "antiferromagnetic, undecided", "vCPU_hours": 19, "longest_run": "Our DFT code, HSE06 single point (28 atoms, 2×2×2 k-mesh, spin-polarised): 17 min on 32 vCPUs (Intel Xeon)", "notes_on_the_results": {"notes": ["Its formation energy is from distorted bcc Eu (space group Cmme, antiferromagnetic in the lowest state that our search found in HSE06), hcp Cd (space group P6_3/mmc), Ge (space group Fd-3m) and trigonal Se (space group P3_121)."]}}, {"method": "HSE06+D3", "program": "our DFT code", "values": {"formation energy": -1.034}, "magnetic_order": "antiferromagnetic, undecided", "vCPU_hours": 15, "longest_run": "Our DFT code, HSE06+D3 single point (28 atoms, 2×2×2 k-mesh, spin-polarised): 9.5 min on 32 vCPUs (AMD EPYC)", "notes_on_the_results": {"notes": ["Its formation energy is from distorted bcc Eu (space group Cmme, antiferromagnetic in the lowest state that our search found in HSE06+D3), hcp Cd (space group P6_3/mmc), Ge (space group Fd-3m) and trigonal Se (space group P3_121)."]}}, {"method": "HSEsol", "program": "our DFT code", "values": {"formation energy": -1.022}, "magnetic_order": "antiferromagnetic, undecided", "vCPU_hours": 45, "longest_run": "Our DFT code, HSEsol relaxation (28 atoms, 2×2×2 k-mesh, spin-polarised, 5 steps): 24 min on 32 vCPUs (AMD EPYC)", "notes_on_the_results": {"notes": ["Its formation energy is from distorted bcc Eu (space group Cmme, antiferromagnetic in the lowest state that our search found in HSEsol), hcp Cd (space group P6_3/mmc), Ge (space group Fd-3m) and trigonal Se (space group P3_121)."]}}, {"method": "PBE0", "program": "our DFT code", "values": {"formation energy": -1.027}, "magnetic_order": "antiferromagnetic, undecided", "vCPU_hours": 15, "longest_run": "Our DFT code, PBE0 single point (28 atoms, 2×2×2 k-mesh, spin-polarised): 8.3 min on 32 vCPUs (AMD EPYC)", "notes_on_the_results": {"notes": ["Its formation energy is from distorted bcc Eu (space group Cmme, antiferromagnetic in the lowest state that our search found in PBE0), hcp Cd (space group P6_3/mmc), Ge (space group Fd-3m) and trigonal Se (space group P3_121)."]}}, {"method": "r²SCAN0", "program": "our DFT code", "values": {"formation energy": -1.124}, "magnetic_order": "antiferromagnetic, undecided", "vCPU_hours": 16, "longest_run": "Our DFT code, r²SCAN0 single point (28 atoms, 2×2×2 k-mesh, spin-polarised): 9.7 min on 32 vCPUs (Intel Xeon)", "notes_on_the_results": {"notes": ["Its formation energy is from distorted bcc Eu (space group Cmme, antiferromagnetic in the lowest state that our search found in r²SCAN0), hcp Cd (space group P6_3/mmc), Ge (space group Fd-3m) and trigonal Se (space group P3_121)."]}}, {"method": "r²SCANh", "program": "our DFT code", "values": {"formation energy": -1.075}, "magnetic_order": "antiferromagnetic, undecided", "vCPU_hours": 12, "longest_run": "Our DFT code, r²SCANh single point (28 atoms, 2×2×2 k-mesh, spin-polarised): 6.5 min on 32 vCPUs (AMD EPYC)", "notes_on_the_results": {"notes": ["Its formation energy is from distorted bcc Eu (space group Cmme, antiferromagnetic in the lowest state that our search found in r²SCANh), hcp Cd (space group P6_3/mmc), Ge (space group Fd-3m) and trigonal Se (space group P3_121)."]}}]}, "without_a_value": [{"methods": ["r²SCAN in ABINIT"], "why": "It gave no result. The electrons did not reach self-consistency."}, {"methods": ["SCAN in VASP"], "why": "Our set-up doesn't run it."}, {"methods": ["revTPSS in VASP"], "why": "Our set-up doesn't run it."}, {"methods": ["MS2 in VASP"], "why": "Our set-up doesn't run it."}, {"methods": ["r²SCAN-L in VASP"], "why": "Our set-up doesn't run it."}, {"methods": ["OFR2 in VASP"], "why": "Our set-up doesn't run it."}]}